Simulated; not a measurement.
{"step": "the O vacancy + H₂ → 2 H on its cations", "site": "a vacancy of O", "place": "1.3 Å into the amorphous In₂O₃ from interface 1, amorphous In₂O₃ under amorphous HfO₂", "stack": "amorphous HfO₂ on amorphous In₂O₃", "series": ["the reactions of one O vacancy (at O91, a vacancy of O) in a stack of amorphous HfO₂ on amorphous In₂O₃, by the reagent", "the step the O vacancy + H₂ → 2 H on its cations, at the O vacancy of amorphous In₂O₃ in a stack of amorphous HfO₂ on amorphous In₂O₃, by its depth at interface 1, amorphous In₂O₃ under amorphous HfO₂"], "model": "The clean cell has 250 atoms and is 11.0 × 11.0 Å in the plane. It repeats 14 Å of amorphous In₂O₃ and 12 Å of amorphous HfO₂, with no vacuum. The periodic stack has 14 Å of amorphous In₂O₃ and 12 Å of amorphous HfO₂, with two abrupt interfaces and no hydrogen. Both glasses were melted and quenched together, with walls to keep their cations from mixing, on the learned potential NEP89, and then annealed on the learned potential PET-MAD, while a restraint kept the layers from polarising along the normal. This one was chosen from 8 that r²SCAN relaxed, by their energies, gaps, built-in fields and odd coordinations. r²SCAN aged it by keeping whichever of 420 local disturbances lowered it without ordering the glass further, and relaxed its atoms and its period at a fixed area. It is one model of many possible local structures.", "method": "Plane-wave PAW DFT in our DFT code, with waves that fade out about a cutoff of 510 eV and end at 561, the one k-point (¼, ¼, ¼) and 0.01 eV of Gaussian smearing. A model of springs sketched routes for this step, with its possible partners and the sides from which they meet. A learned potential followed those, and proposed 2 routes. The meta-GGA r²SCAN took a single point at each one's top, and relaxed the ends of each, with all atoms free in a fixed lattice. It ran a climbing-image nudged elastic band of five inner images on 2 of them, and the one with about the lowest top is given, with a preference for the named bonds and for low ends. The values in the screened hybrid HSE06, the double range-separated hybrid HISS, r²SCAN+rVV10 and the GGA RPBE are single points on r²SCAN's structures. The periodic images of each stage's fitted dipole are removed by this study's own model of layered dielectrics. Every functional's start, top and end were solved with a search for lower electronic states. This is one step at one site of one model, and another mechanism can be lower. The energies have no vibrations, tunnelling or temperature.", "known_errors": "Against 10 measured activation energies of H₂'s reaction with dangling bonds and of the H's loss, with zero-point terms, HSE06 was 0.35 eV off on average (16% of their size). That missed our marks, but beat predicting no change between like cases. The others' mean misses were: HISS 0.36 eV (17%), r²SCAN 0.39 eV (18%). At the Si and Ge of a channel, its barriers counted from H₂ in the gas were on average 0.33 eV too low (21%), and its energies to free an H atom 0.48 eV too high (18%). Some of the measured barriers count from H₂ dissolved in the oxide, which could move that first error by 0.1 eV (6%) either way. Those are all in Si, SiGe, SiC or SiO₂, and no other material's, passivant's or step's energy was checked. In 162 cases drawn at random, a wider search from another seed found a top over 0.1 eV lower in r²SCAN for 11, by up to 1.05 eV (65% of its barrier). In 124 cases, VASP's r²SCAN barrier on the same structures differed by 0.01 eV on average (0.9%).", "notes": ["The hybrids' values are single points on r²SCAN's path.", "In HSE06, HISS, r²SCAN, r²SCAN+rVV10 and RPBE the start has two electrons in the stack's own bands, or on atoms further from the site. Its energy then may depend on this thin cell, so no barrier or reaction energy uses it.", "In HSE06, HISS, r²SCAN, r²SCAN+rVV10 and RPBE the top has an electron in the stack's own bands, or on atoms further from the site. Its energy then may depend on this thin cell, so no barrier or reaction energy uses it."], "conventions": "The reaction energy is the end's less the start's. Each is this route's own local minimum, with the reactants or the products side by side, and their lowest form can lie well under it. Atoms keep their numbers in the clean stack, but for added ones and the site's own H, which follow those, and z runs across the layers. Each near atom is given in one periodic image, so a bond may cross the cell's edge. An IAO charge is an atom's charge in our DFT code's intrinsic atomic orbitals.", "bonds_in_r²SCAN": {"broken": ["In17–O102", "In24–O61", "In33–O80", "H251–H252"], "formed": ["In1–H251", "In13–O90", "In17–H252", "In29–H252", "In37–O80", "Hf146–H251"]}, "paths": {"r²SCAN": {"distance_along_it_angstrom": [0.0, 0.64, 1.25, 1.92, 2.76, 3.59, 4.54], "uncorrected_energy_eV": [0.0, 0.06, 0.44, 1.75, 1.24, 1.18, 1.11], "lengths_angstrom": {"In1–H251": [3.13, 3.01, 3.1, 3.11, 2.51, 2.13, 2.09], "In13–O90": [2.81, 2.63, 2.57, 2.58, 2.47, 2.4, 2.45], "In17–O102": [2.22, 2.22, 2.23, 2.32, 2.27, 2.58, 3.08], "In17–H251": [2.23, 2.21, 2.15, 1.86, 1.81, 1.93, 1.97], "In17–H252": [2.43, 2.43, 2.49, 2.5, 2.37, 1.9, 1.82], "In18–H252": [2.86, 2.8, 2.56, 2.39, 2.38, 2.87, 3.18], "In24–O61": [2.41, 2.41, 2.44, 2.51, 2.56, 2.74, 2.98], "In29–H252": [2.63, 2.61, 2.3, 1.9, 1.75, 1.81, 1.84], "In33–O80": [2.4, 2.82, 2.84, 2.88, 2.91, 2.91, 2.88], "In37–O80": [2.82, 2.43, 2.41, 2.38, 2.35, 2.37, 2.39], "Hf146–H251": [2.82, 2.72, 2.46, 2.25, 1.99, 2.02, 2.05], "H251–H252": [0.76, 0.76, 0.74, 1.14, 1.89, 2.02, 2.11]}}}, "hydrogen's_vibrations_in_r²SCAN": {"moving_atoms_with_all_others_held": ["H251", "H252"], "harmonic_modes_per_cm": {"start": [419, 497, 706, 829, 960, 4056], "top": ["1003i", 614, 771, 828, 988, 1399], "end": [605, 824, 1003, 1074, 1353, 1783]}, "zero_point_energy_to_add_eV": {"barrier": {"H": -0.178, "D": -0.126}, "reverse_barrier": {"H": -0.127, "D": -0.09}, "reaction_energy": {"H": -0.051, "D": -0.036}}}, "electrons_in_HSE06": {"gap of amorphous In₂O₃, eV": 2.04, "start": {"iao_charges": {"H251": 0.0, "H252": 0.09, "In17": 1.18, "Hf146": 1.52, "In1": 1.18, "In18": 1.18}}, "top": {"iao_charges": {"H251": -0.1, "H252": -0.05, "In17": 1.08, "Hf146": 1.48, "In1": 1.2, "In18": 1.19}, "hirshfeld_spins": {"H252": 0.16, "In29": 0.11, "H251": 0.09, "In17": 0.08}}, "end": {"iao_charges": {"H251": -0.24, "H252": -0.2, "In17": 1.04, "Hf146": 1.48, "In1": 1.17, "In18": 1.22}, "localised orbitals over the valence edge of amorphous In₂O₃": [{"eV": 0.85, "spin": "both", "filling": 1.0, "largest_shares": {"H251": 0.24, "H252": 0.18, "O102": 0.11, "O90": 0.06}}]}}, "ends_in_r²SCAN": {"start": [{"atom": "H251", "bonds_angstrom": {"H252": 0.759}}, {"atom": "H252", "bonds_angstrom": {"H251": 0.759}}, {"atom": "In17", "bonds_angstrom": {"O225": 2.074, "O203": 2.129, "O120": 2.208, "O102": 2.224, "O126": 2.244, "O57": 2.325}}, {"atom": "Hf146", "bonds_angstrom": {"O126": 1.958, "O180": 2.016, "O106": 2.053, "O56": 2.136, "O90": 2.201, "O60": 2.213}}, {"atom": "In1", "bonds_angstrom": {"O90": 2.082, "O70": 2.082, "O57": 2.083, "O115": 2.147}, "bond_angles_degrees": [85.8, 110.5, 111.5, 112.0, 113.3, 118.9]}, {"atom": "In18", "bonds_angstrom": {"O202": 2.042, "O112": 2.072, "O115": 2.171, "O60": 2.189, "O116": 2.256}}], "end": [{"atom": "H251", "bonds_angstrom": {"In17": 1.971, "Hf146": 2.047, "In1": 2.09}, "bond_angles_degrees": [106.3, 107.8, 120.0]}, {"atom": "H252", "bonds_angstrom": {"In17": 1.822, "In29": 1.842}, "bond_angles_degrees": [144.5]}, {"atom": "In17", "bonds_angstrom": {"H252": 1.822, "H251": 1.971, "O225": 2.084, "O203": 2.17, "O120": 2.286, "O126": 2.377}}, {"atom": "Hf146", "bonds_angstrom": {"O126": 1.986, "H251": 2.047, "O106": 2.05, "O180": 2.088, "O56": 2.124, "O60": 2.242, "O90": 2.331}}, {"atom": "In1", "bonds_angstrom": {"O57": 2.048, "H251": 2.09, "O90": 2.118, "O70": 2.145, "O115": 2.153}}, {"atom": "In18", "bonds_angstrom": {"O202": 2.058, "O112": 2.065, "O60": 2.156, "O115": 2.182, "O116": 2.238}}]}, "near_atoms_in_r²SCAN_angstrom": {"start": {"H252": [0.46, -0.19, 0.58], "H251": [0.58, -0.3, -0.16], "In29": [-1.36, 1.43, -0.39], "O112": [-1.17, -0.22, -1.79], "In18": [-1.11, -2.08, -0.88], "O116": [-1.9, -0.96, 0.91], "In17": [2.32, 1.09, -0.33], "O102": [0.55, 2.31, 0.24], "O106": [0.63, -0.72, 2.46], "O60": [0.27, -2.64, 0.72], "O57": [1.51, -0.1, -2.16], "O250": [-2.17, 1.54, 1.51], "Hf146": [2.13, -1.84, 1.62], "Hf153": [-1.13, -2.13, 2.41], "O115": [0.25, -2.68, -2.46], "In1": [2.28, -2.04, -2.14], "In8": [-0.01, -0.44, -3.64], "O203": [2.92, 2.15, 1.41], "O126": [3.27, -0.33, 1.13], "O90": [2.94, -2.64, -0.26], "O120": [2.46, 2.79, -1.72], "O225": [3.85, 0.46, -1.58], "O202": [-2.65, -3.37, -0.51], "In46": [2.81, 1.51, -3.3], "In13": [1.1, -4.59, 0.58], "O239": [-2.53, -2.24, -3.25], "O177": [0.15, -3.43, 3.34], "O180": [2.87, -1.99, 3.49], "O56": [2.45, -3.91, 2.05], "O84": [-0.11, -5.16, -1.0], "In24": [-1.97, -5.26, 0.1], "O70": [3.48, -2.39, -3.8], "O61": [-2.37, 5.49, -2.26], "In37": [-2.69, -3.45, -8.49], "O80": [-3.59, 5.46, -10.16], "In33": [-4.65, 3.9, -11.64]}, "top, those over 0.1 Å from the start": {"H252": [0.0, 0.0, 0.0], "H251": [1.07, -0.34, 0.2], "In29": [-1.29, 1.34, -0.41], "O112": [-1.23, -0.28, -2.02], "In18": [-1.04, -1.97, -0.85], "O116": [-1.98, -1.04, 0.96], "In17": [2.28, 1.0, -0.27], "O102": [0.58, 2.47, 0.27], "O57": [1.5, -0.11, -2.44], "In8": [-0.08, -0.46, -3.78], "O203": [2.86, 2.02, 1.51], "O126": [3.6, -0.51, 1.15], "O90": [2.86, -2.7, -0.31], "O225": [3.81, 0.38, -1.54], "O202": [-2.51, -3.37, -0.56], "In13": [1.2, -4.52, 0.48], "O239": [-2.64, -2.24, -3.35], "O80": [-3.45, 5.72, -9.94], "In33": [-4.73, 3.86, -11.75]}, "end, those over 0.1 Å from the start": {"H252": [0.4, 0.62, -0.03], "H251": [1.58, -1.11, -0.3], "In29": [-1.25, 1.37, -0.36], "O112": [-1.15, -0.31, -1.92], "In17": [2.18, 0.77, -0.35], "O102": [0.14, 2.95, 0.39], "O60": [0.22, -2.72, 0.76], "O57": [1.58, -0.19, -2.62], "In8": [-0.07, -0.49, -3.79], "O203": [2.7, 1.96, 1.38], "O126": [3.56, -0.53, 1.09], "O90": [2.98, -2.99, -0.31], "O120": [2.37, 2.63, -1.66], "O225": [3.81, 0.35, -1.58], "O202": [-2.47, -3.53, -0.55], "In13": [1.24, -4.55, 0.43], "O177": [0.13, -3.33, 3.43], "In24": [-1.81, -5.32, 0.33], "O61": [-2.38, 5.4, -2.58], "O80": [-3.46, 5.71, -9.94], "In33": [-4.73, 3.85, -11.74]}}, "other_routes_in_r²SCAN": ["Its top lies 0.07 eV over the given one's."], "run_times": ["r²SCAN relaxation in our DFT code (250 atoms): 114 s on 16 vCPUs (AMD EPYC).", "r²SCAN single point with a search for lower states in our DFT code, 6 runs (249 to 251 atoms): 163 to 843 s each on 32 vCPUs (AMD EPYC, Intel Xeon).", "sketches of the reaction's routes from a model of springs: 4 s on 2 vCPUs (AMD EPYC).", "searches for saddles and their ends with a learned potential, and not DFT (251 atoms): 62 s on one shared H100.", "r²SCAN single point in our DFT code, 2 runs (251 atoms): 94 to 120 s each on 16 vCPUs (AMD EPYC, Intel Xeon).", "r²SCAN relaxation of a reaction's end in our DFT code, 5 runs (249 to 251 atoms): 174 to 599 s each on 16 vCPUs (AMD EPYC, Intel Xeon).", "r²SCAN elastic band in our DFT code, 2 runs (251 atoms): 1,899 to 2,263 s each on 32 vCPUs (AMD EPYC, Intel Xeon).", "HSE06 single point with a search for lower states in our DFT code, 6 runs (249 to 251 atoms): 57 to 99 s each on one H200.", "HISS single point with a search for lower states in our DFT code, 6 runs (249 to 251 atoms): 74 to 129 s each on one H200.", "RPBE single point with a search for lower states in our DFT code, 6 runs (249 to 251 atoms): 93 to 371 s each on 32 vCPUs (AMD EPYC, Intel Xeon).", "r²SCAN+rVV10 single point with a search for lower states in our DFT code, 6 runs (249 to 251 atoms): 108 to 724 s each on 32 vCPUs (AMD EPYC, Intel Xeon).", "r²SCAN displacements of hydrogen in our DFT code, 3 runs (251 atoms): 465 to 812 s each on 16 vCPUs (Intel Xeon)."]}